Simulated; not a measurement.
{"film": "amorphous In–Ga–Zn oxide (In:Ga:Zn = 4:1:1)", "defect": "an oxygen vacancy", "method": "Plane-wave PAW DFT in VASP 6.6.1, with the potentials In_d, Ga_d_GW, Zn, O and H, at 450 eV, in a periodic amorphous cell of about 72 metal atoms, made self-consistent at the one k-point (¼, ¼, ¼). Each run begins with a rough one in PBEsol, which in a charged cell gives a BRMIX warning, as it starts from neutral atoms. Every run is a single point at a structure that r²SCAN relaxed in our DFT code, in a cell that a learned potential had quenched. A defect's structure is a minimum from a search about one site. It needn't be the lowest there, nor its charge the stable one. The cell has one defect for about 100 O, and a uniform background cancels any charge. Its O are matched to the perfect film's by the least movement, which also names any vacant site, and a distance from the defect is from the nearest of that site and its H. The O K edge is the absorption of X-rays by one O's 1s electron, in the dipole approximation, as the mean of three polarisations. The cell is made self-consistent, without spin, with a whole 1s electron or half of one taken from that O and from the cell, in the meta-GGA r²SCAN or LAK. With that density held, the empty levels are found at four special k-points. A line's energy is its level, plus the cost in total energy of the whole hole in the same functional, plus one constant for each method, which puts crystalline ZnO's highest peak at 537.6 eV, the median of seven published spectra, which span 1.1 eV. Lines are Gaussians, 1 eV wide at half height, and there are no vibrations or excitations of a second electron. Everything is for 528 to 548 eV. The edge is where the cross-section first reaches 0.25 Mb, the mean energy is weighted by it, and a peak is a maximum that stands out by 3% of the highest. An initial-state shift is the depth of r²SCAN's 1s level with no hole, less the mean in the perfect cell. For that, the levels of the half of the atoms that lie furthest from the defect are aligned with the perfect cell's. The O is the hydroxyl's, or at a vacancy the one within 4 Å whose level the vacancy changes most, up or down. It's compared with the O at the same site of the perfect film. A film's spectrum would be the mean over all its O. The initial-state shifts aren't corrected for the charged defect's periodic images or background. In, Ga and Zn count as bonded to O within 2.65, 2.35 and 2.5 Å, and to H within 2.45, 2.2 and 2.25, and H to O within 1.3.", "film's_making": "The film is modelled by 7 cubic, periodic and stoichiometric cells of 174 atoms, with no surface and no hydrogen of their own. A learned potential cooled each from a melt, at 10 K/ps from 1,900 to 700 K, at no pressure. 1 more of this film's cells was dropped for beginning to crystallise. r²SCAN relaxed the cells to zero pressure, though a cube keeps a shear stress of about 1 GPa, and aged them: it put a vacancy (neutral, and +2) or a proton at each O, or a hydride beside each metal atom, relaxed, undid that and relaxed again, and kept any form that was over 0.04 eV lower with no O–O or metal–metal bond. A wider search can still find lower ones. A sputtered or ALD film isn't made so, and its structure may differ.", "known_errors": "At three sites in r²SCAN with a whole hole, a 3×3×3 mesh in place of the four k-points changed the cross-section by 1% on average, and moved the edge and peaks by at most 0.1 eV, though a faint peak can come or go. No larger cell was tried, and no second code has repeated a spectrum.", "lab_check": "Six measured peaks of crystalline β-Ga₂O₃, In₂O₃ and Mg(OH)₂ were compared with our nearest ones. On the scale that we had fixed beforehand, from the highest peaks of ZnO and MgO, r²SCAN's with a whole hole were 1.0 eV off on average, or 30% of the peaks' spacing, which misses our bar of 15%. That matched different peaks of MgO, so after seeing the spectra we set the scale here on ZnO alone. On it the miss is 0.5 eV (15%) with a whole hole in either functional, which is no fresh test. Half a hole does as well on the oxides, but gives no separate first peak in the hydroxide. The heights weren't checked, and we found no measured spectrum of a film like these or of a defect.", "series": "O K edges: oxygen vacancies in amorphous In–Ga–Zn oxide (In:Ga:Zn = 4:1:1)", "cell": {"name": "cell 1, site 140", "atoms_with_no_defect": "In48 Ga12 Zn12 O102", "side_Å": 13.16, "film's_density_g/cm³": 6.37}, "charge": "+2", "metals_about_the_vacant_site_in_the_perfect_film": "In3Ga", "atoms_within_4_Å_of_the_defect_or_described_below,_by_their_numbers_in_this_cell,_xyz_in_Å": "the vacant site: 0.00 0.00 0.00; Ga 50: 1.53 -0.02 -0.59; O 159: 1.06 0.77 1.10; O 121: 0.09 0.83 -1.61; In 15: -0.77 -0.17 1.96; O 150: -1.68 -1.55 0.49; O 82: -2.00 1.20 0.84; O 115: 1.79 -1.73 0.06; In 17: -0.86 2.28 -0.52; In 30: -1.02 -2.16 -1.40; O 76: -2.33 -0.64 -2.19; O 114: 0.53 -1.77 2.74; O 157: 0.78 -2.08 -2.45; O 161: 2.65 0.67 -1.87; In 14: -3.32 -0.11 -0.27; Ga 51: 1.55 2.48 1.68; O 96: -0.15 3.33 1.19; In 40: 0.70 -3.30 1.22; Zn 69: 1.19 1.23 -3.24; Zn 62: -1.49 0.38 -3.64; O 131: -1.16 1.37 3.55", "O": "atom 121", "is": "the most changed O within 4 Å", "neighbours_(and_how_many_O_each_metal_has)": "Ga at 1.96 Å (4 O), Zn at 2.01 Å (4 O), In at 2.05 Å (4 O)", "from_the_defect_Å": 1.81, "in_the_perfect_film": "Zn at 1.93 Å (4 O), Zn at 1.94 Å (4 O), In at 2.01 Å (5 O), Zn at 2.16 Å (5 O)", "moved_from_there_Å": 1.36, "initial-state_shift_in_r²SCAN_eV": 0.38, "of_which_the_change_from_the_perfect_film_eV": 0.46, "absorption_in_the_perfect_film": {"cross-section_in_Mb_at_every_0.5_eV_from_528_eV": {"r²SCAN, whole hole": "0.00 0.00 0.00 0.00 0.01 0.04 0.11 0.21 0.31 0.39 0.56 0.83 1.02 0.97 0.74 0.62 0.61 0.63 0.69 0.74 0.70 0.63 0.63 0.70 0.71 0.63 0.53 0.45 0.41 0.41 0.42 0.40 0.39 0.40 0.42 0.46 0.45 0.46 0.49 0.49 0.47", "r²SCAN, half a hole": "0.00 0.00 0.00 0.01 0.03 0.06 0.13 0.23 0.33 0.44 0.57 0.76 1.01 0.99 0.81 0.71 0.67 0.69 0.80 0.88 0.81 0.75 0.80 0.87 0.83 0.75 0.64 0.53 0.53 0.53 0.52 0.49 0.47 0.48 0.51 0.51 0.52 0.55 0.56 0.55 0.52", "LAK, whole hole": "0.00 0.00 0.00 0.00 0.02 0.07 0.14 0.24 0.32 0.45 0.68 0.91 0.95 0.81 0.62 0.56 0.58 0.63 0.70 0.72 0.66 0.61 0.62 0.67 0.66 0.56 0.47 0.41 0.38 0.39 0.40 0.40 0.39 0.39 0.42 0.45 0.45 0.46 0.48 0.47 0.44"}, "peaks_in_eV_(and_Mb)": {"r²SCAN, whole hole": "534.1 (1.04), 537.5 (0.74), 539.8 (0.72)", "r²SCAN, half a hole": "534.2 (1.04), 537.5 (0.88), 539.5 (0.87), 547.0 (0.56)", "LAK, whole hole": "533.8 (0.96), 537.3 (0.73), 539.7 (0.68), 547.1 (0.48)"}, "edge_eV": {"r²SCAN, whole hole": 531.68, "r²SCAN, half a hole": 531.6, "LAK, whole hole": 531.56}, "mean_energy_eV": {"r²SCAN, whole hole": 539.0, "r²SCAN, half a hole": 539.2, "LAK, whole hole": 538.92}}, "absorption_with_the_defect": {"cross-section_in_Mb_at_every_0.5_eV_from_528_eV": {"r²SCAN, whole hole": "0.00 0.00 0.00 0.00 0.01 0.08 0.20 0.34 0.48 0.64 0.80 0.99 1.06 0.94 0.84 0.69 0.56 0.50 0.50 0.54 0.61 0.67 0.64 0.54 0.44 0.40 0.39 0.40 0.45 0.47 0.43 0.38 0.38 0.41 0.42 0.47 0.54 0.53 0.45 0.39 0.38", "r²SCAN, half a hole": "0.00 0.00 0.00 0.00 0.03 0.09 0.20 0.37 0.53 0.66 0.79 0.98 1.04 1.04 1.05 0.92 0.76 0.66 0.62 0.68 0.75 0.78 0.74 0.64 0.56 0.52 0.50 0.51 0.55 0.54 0.48 0.44 0.45 0.45 0.51 0.59 0.62 0.56 0.47 0.44 0.46", "LAK, whole hole": "0.00 0.00 0.00 0.00 0.03 0.12 0.24 0.34 0.48 0.66 0.84 1.01 1.00 0.87 0.76 0.63 0.53 0.48 0.48 0.53 0.62 0.67 0.61 0.49 0.41 0.38 0.37 0.38 0.43 0.46 0.42 0.38 0.38 0.40 0.42 0.47 0.53 0.51 0.43 0.38 0.38"}, "peaks_in_eV_(and_Mb)": {"r²SCAN, whole hole": "533.9 (1.07), 538.6 (0.67), 542.4 (0.47), 546.2 (0.54)", "r²SCAN, half a hole": "534.8 (1.06), 538.4 (0.78), 542.2 (0.56), 545.9 (0.63)", "LAK, whole hole": "533.7 (1.03), 538.5 (0.67), 542.4 (0.46), 546.1 (0.53)"}, "edge_eV": {"r²SCAN, whole hole": 531.18, "r²SCAN, half a hole": 531.15, "LAK, whole hole": 531.07}, "mean_energy_eV": {"r²SCAN, whole hole": 538.58, "r²SCAN, half a hole": 538.68, "LAK, whole hole": 538.53}}, "change_from_the_perfect_film_eV": {"edge": {"r²SCAN, whole hole": -0.5, "r²SCAN, half a hole": -0.45, "LAK, whole hole": -0.49}, "mean energy": {"r²SCAN, whole hole": -0.41, "r²SCAN, half a hole": -0.52, "LAK, whole hole": -0.38}}, "run_times": ["r²SCAN ground state, with core levels and field gradients, in VASP, 2 runs (173 to 174 atoms): 475 to 522 s each on 16 vCPUs (Intel Xeon).", "r²SCAN single point with a core hole, and its absorption at that density, in VASP, 2 runs (173 to 174 atoms): 1,774 to 1,940 s each on 16 vCPUs (AMD EPYC).", "r²SCAN single point with half a core hole, and its absorption at that density, in VASP, 2 runs (173 to 174 atoms): 2,850 to 3,002 s each on 16 vCPUs (AMD EPYC).", "LAK single point with a core hole, and its absorption at that density, in VASP, 2 runs (173 to 174 atoms): 1,583 to 1,702 s each on 16 vCPUs (AMD EPYC).", "LAK ground state, with core levels and field gradients, in VASP, 2 runs (173 to 174 atoms): 639 to 956 s each on 16 vCPUs (AMD EPYC)."]}